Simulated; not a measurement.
{"formula": "Sr2Zr7O16", "space_group": "R-3", "property": "point defect", "of": {"defect": "Li on Sr's site"}, "method": {"name": "DD-RSH-CAM supercell at one k-point, with the atoms held where r²SCAN left them after a search in PBEsol, and corrected for its size", "program": "VASP 6.6.1, with our DFT code for the band gap and the permittivities, and pydefect 0.10.1 for the correction", "known_error": "Four deep acceptors' levels were 0.4 to 1.2 eV deeper than measured."}, "notes": ["Charges from +3 to −1 were calculated, in a supercell of 75 atoms whose images lie 9.7 Å apart. There, at one mean-value k-point, away from Γ, VASP relaxed 18 defect structures with PBEsol, and then, with r²SCAN, the best at each charge that the defect held. A relaxation stops, often at its first step in the second functional, once it is predicted to gain under 4 meV more in the first or 8 meV in the second, and that gain is counted. One that runs out of steps may have up to 50 meV left. The size correction (after Kumagai and Oba) uses a static permittivity of 20 to 22 by axis.", "This Li has no valence electron left to give once the defect's charge is −1, so at +1 the further holes are on the host's atoms. Only the nearest neighbours are listed, so longer bonds may be left out.", "The remaining notes are on the crystal's structure and ground state.", "The gap in r²SCAN is typically 20 to 30% too narrow, by our tests."], "caution": "Some of these results are doubtful; see the notes after them.", "values": {"host_band_gap_eV": 6.83, "stable_charges": [2, 1, -1], "transition_levels": [{"charges": "+2/+1", "above_valence_band_eV": 1.84, "below_conduction_band_eV": 4.98}, {"charges": "+1/-1", "above_valence_band_eV": 2.25, "below_conduction_band_eV": 4.57}]}, "structure": {"cell": {"a": 6.417, "c": 26.833}, "sites": [["Sr", "6c", 0, 0, 0.3335], ["Zr", "3a", 0, 0, 0], ["Zr", "18f", 0.0015, 0.3715, 0.885], ["O", "6c", 0, 0, 0.2367], ["O", "6c", 0, 0, 0.4283], ["O", "18f", 0.0057, 0.2802, 0.9577], ["O", "18f", 0.0135, 0.2898, 0.1367]], "relaxed_in": "r²SCAN", "starting_structure": "a calculated one from the Materials Project"}, "ground_state": {"method": "r²SCAN", "program": "our DFT code", "energy_above_hull_meV_per_atom": 0, "magnetic_order": "none"}, "notes_on_the_results": {"notes": ["VASP then ran DD-RSH-CAM on five of the defect's structures and on the perfect cell, with the atoms held. Those are the states that were stable in r²SCAN or might become so, and the hybrid hasn't tested any other charge. The valence-band top is the perfect cell's highest level, moved by r²SCAN's step from its k-point to the true top, and the gap of 6.8 eV is DD-RSH-CAM's by our DFT code. DD-RSH-CAM's share of exact exchange falls from 100% at short range to 22% at long range, which is the inverse of the crystal's electronic permittivity, and is half way between at 0.3 Å. Where a band edge is made of d levels whose shell isn't full, DD-RSH-CAM's gap can be far too wide: by 1 to 3 eV in the monoxides from MnO to NiO (Liu et al., 2020, J. Phys.: Condens. Matter 32, 015502). In our tests it is 0.7 eV too wide in TiO₂, whose shell is empty, and in LiCoO₂, whose cobalt has no moment, it is 6.5 eV where HSE06 gives 4.2.", "As the Fermi level rises through the gap, the defect's charge goes from +2 to +1, then −1. (+2/+1) lies 1.84 eV above the valence-band top and 4.98 eV below the conduction-band bottom. (+1/−1) lies 2.25 eV above the valence-band top and 4.57 eV below the conduction-band bottom. It takes more than one electron at once (negative U), and there the charge 0 lies 0.46 eV higher.", "Counting from the valence-band top, the study from r²SCAN's energies, in HSE06's gap of 5.7 eV, has (+2/+1) at 0.99 eV; (+1/−1) at 1.31 eV. That puts (+2/+1) 4.68 eV and (+1/−1) 4.36 eV below HSE06's conduction-band bottom.", "At a charge of −1, it has 4 O at 2.08 to 2.51 Å, where Sr had 8 O at 2.54 to 2.62 Å (of which 4 O are now 2.97 to 3.33 Å away), and lies 0.7 Å off the site. At a charge of +1, it has 4 O at 2.03 to 2.24 Å, where Sr had 8 O at 2.54 to 2.62 Å (of which 4 O are now 2.84 to 3.21 Å away), and lies 0.6 Å off the site, and one O atom has moved 1.8 Å off its site, and two O have formed a bond of 1.50 Å. At a charge of +2, with one unpaired electron and 93% of the atoms' spin on two O, it has 5 O at 1.99 to 2.65 Å, where Sr had 8 O at 2.54 to 2.62 Å (of which 3 O are now 2.94 to 3.12 Å away), and lies 0.7 Å off the site, and one O atom has moved 1.7 Å off its site, and two O have formed a bond of 1.35 Å.", "At a charge of +2, DD-RSH-CAM leaves a force of 2.0 eV/Å, net of any in the perfect cell, on an atom, so that state might gain up to some tenths of an eV by relaxing."]}, "run_times": {"this_property": ["Our DFT code, r²SCAN DFPT permittivity and Born charges with their ground state (25 atoms, 32 k-points, further k-points of its own for the field's response): 13 s on 16 vCPUs (AMD EPYC).", "Our DFT code, RPA@r²SCAN dielectric matrix at one q-point with its ground state (25 atoms, 4 k-points, 1,331 empty bands, 150 eV screening cutoff): 28 s on 16 vCPUs (AMD EPYC).", "Our DFT code, DD-RSH-CAM single point (25 atoms, 25 k-points): 53 s on 16 vCPUs (AMD EPYC).", "Our DFT code, DD-RSH-CAM's screened stand-in single point with band energies (25 atoms, 25 k-points, bands at 3 k-points): 2.8 min on 16 vCPUs (Intel Xeon).", "Our DFT code, r²SCAN single point (25 atoms, 32 k-points): 5 s on 4 vCPUs (AMD EPYC 9R45).", "Our DFT code, HSE06 single point with band energies (25 atoms, 25 k-points, bands at 3 k-points): 96 s on 16 vCPUs (AMD EPYC).", "Our DFT code, r²SCAN single point with band energies (25 atoms, 81 k-points, bands at 4 k-points): 15 s on 4 vCPUs (Intel Xeon 6975P-C).", "Our DFT code, r²SCAN DFPT Γ-point phonons, permittivity and Born charges with their ground state (25 atoms, 32 k-points, further k-points of its own for the field's response): 51 s on 16 vCPUs (AMD EPYC).", "pydefect, finite-size charge corrections, 34 runs: 2 to 4 s each on 4 vCPUs, summing to 88 s.", "Its runs, timed or not, include those on the perfect crystal, and the semilocal search for the defect's structures."]}}